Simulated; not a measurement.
{"formula": "V4O7F5", "space_group": "P1", "property": "Bader charges", "method": {"name": "r²SCAN+U (U = 1 eV on V), with Bader's analysis of the density", "program": "our DFT code", "known_error": "In our tests on over 100 crystals, our DFT code's and VASP's mean charges of an element differed by 0.01 e in the median, and by about 0.3 e at most, in perchlorates, where our DFT code's match a calculation with all the electrons."}, "notes": ["Sites are numbered by element in the order of the structure's list, and are given only where an element's atoms differ by 0.05 e or more.", "A Bader charge is not an oxidation state: in a salt it's usually smaller, and in an alloy it also counts how the atoms share the space.", "Our own script averages the atoms' charges, and gives any maximum of the density on a bond between two like atoms of a non-metal or metalloid to those atoms.", "The remaining notes are on the crystal's structure and ground state.", "r²SCAN+U can choose the wrong magnetic order, or give one to a crystal that really has none.", "A U can give moments to a compound with one d electron that really has none, as it does the metal SrVO₃, and VO₂, whose ions really pair."], "values": {"mean_charges_e": {"V": 2.37, "O": -0.86, "F": -0.69}, "charges_of_unlike_sites_e": {"V1": 2.4, "V2": 2.27, "V3": 2.38, "V4": 2.42, "O1": -0.91, "O2": -0.9, "O3": -0.83, "O4": -0.83, "O5": -0.9, "O6": -0.84, "O7": -0.81}, "mean_basin_volumes_Å3": {"V": 6.6, "O": 14.7, "F": 13.5}}, "structure": {"cell": {"a": 5.148, "b": 5.251, "c": 8.936, "alpha": 72.91, "beta": 90.06, "gamma": 61.37}, "sites": [["V", "1a", 0, 0, 0], ["V", "1a", 0.2091, 0.4792, 0.7506], ["V", "1a", 0.4517, 0.9634, 0.5052], ["V", "1a", 0.7478, 0.4568, 0.2634], ["O", "1a", 0.1032, 0.2657, 0.3568], ["O", "1a", 0.1027, 0.2623, 0.9322], ["O", "1a", 0.1437, 0.774, 0.8975], ["O", "1a", 0.2545, 0.2643, 0.646], ["O", "1a", 0.3068, 0.7564, 0.6053], ["O", "1a", 0.6392, 0.7778, 0.3905], ["O", "1a", 0.7495, 0.2635, 0.1524], ["F", "1a", 0.277, 0.7589, 0.1864], ["F", "1a", 0.602, 0.2807, 0.4309], ["F", "1a", 0.6152, 0.2565, 0.8666], ["F", "1a", 0.7683, 0.7691, 0.1082], ["F", "1a", 0.7858, 0.7835, 0.6757]], "relaxed_in": "r²SCAN+U (U = 1 eV on V)", "starting_structure": "a calculated one from the Materials Project"}, "ground_state": {"method": "r²SCAN+U", "program": "our DFT code", "energy_above_hull_meV_per_atom": 15, "magnetic_order": "antiferromagnetic"}, "run_times": {"this_property": ["Our DFT code, r²SCAN+U single point with Bader charges (32 atoms, 112 k-points, spin-polarised): 2.2 min on 16 vCPUs (Intel Xeon)."]}}